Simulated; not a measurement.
{"property": "core-level binding energies and their shifts (XPS)", "surface": "bare Cu₂O(111)", "species": "AlEt3 (triethylaluminium), after a reaction on the surface. It is split into C4H10Al (bonded to the surface's Cu and O) and C2H5O (with O from the slab, with no bond to the surface). Within the adsorbate 1 Al–C bond opened. Within the slab 4 Cu–O bonds opened and 1 Cu–O bond formed.", "structure_from": "r²SCAN+rVV10 in our DFT code relaxed it, after a search with a learned potential. That search was for the whole adsorbate and met this product on the way, so other products may lie lower, and the barrier to it wasn't calculated. In that functional it lies at -4.44 eV from the clean slab and the free adsorbate.", "series": ["Core levels of the products of the adsorption of compounds of Al on bare Cu₂O(111), changing the ligands", "Core levels of the products of the adsorption of AlEt3 on bare oxides, changing the oxide"], "slab": "The slab was cut from the bulk crystal, with 4 trilayers, of which the lowest 2 are held. Its back is bare and relaxed. Here its cell has 32 O, 64 Cu, Al, 6 C and 15 H in all, on 1.24 nm², which makes 0.81 of the added species per nm². This is the stoichiometric face, whose singly bonded Cu have sunk sideways, 1.6 Å from their sites, and move easily. A face without them may be more stable, and wasn't tried. The clean face is metastable, as a rearranged form of a slab of 96 atoms lies about 0.1 eV lower in r²SCAN+rVV10.", "definition": "A binding energy is the energy that takes one electron out of that atom's core shell, with the other electrons relaxed and the nuclei held, as in the main line of an X-ray photoelectron spectrum (XPS). It counts from the clean face's vacuum level, with the substrate's own lines held where they are on the clean face, as spectra are aligned in practice. A measured spectrum counts from the sample's Fermi level, and so lies several eV lower, so it's the distances between the lines here, the substrate's included, that compare with one. A shift is this line less the other, so that a positive one is a higher binding energy. Its initial-state part is the change in the depth of the shell's Kohn–Sham level without a hole, and its final-state part is the rest, which is negative where the hole is better screened. Satellites, multiplets and vibrations are left out.", "method": "Plane-wave PAW DFT in VASP 6.6.1, in r²SCAN, HSE06 and PBEsol, all on that one structure, with a cutoff of 450 eV, real-space projectors, Gaussian smearing of 0.05 eV, the Γ point, and the Coulomb kernel cut off across the vacuum. The PAW files are O, Cu, Al_GW, C and H. Each energy is the difference of two self-consistent total energies, with and without the hole (ΔSCF). The hole is spherical and has no spin, and the rest of the core is frozen. The runs have no spin. The electron leaves the slab. Our own classical correction turns the thin slab, with a hole in every cell, into a thick solid with one hole. It treats the hole as a charge in a layered dielectric (after Komsa and Pasquarello, Phys. Rev. Lett. 110, 095505, 2013), whose permittivity is the slab's own answer to a field in r²SCAN. With a hole the bands' fillings are held, with few or no empty bands, so VASP's warnings of too few bands and of their order are expected. The energy is minimised until a step gains under 3 meV, or for at most 16 steps (twice, if those still gain over 30), in PBEsol from the ground state's orbitals, and then in each other functional from the last one's. That aims at the state which grows out of the ground state, though where the hole pulls an empty level down, electrons can drift into it. Charges are Bader's, from critic2, and count the hole's own. They're only a rough guide to a shift, since a hole makes its atom's basin swell, and the border between two atoms of one element moves easily. So a species' gain of Bader electrons overstates what the hole draws from the slab, most of all where its atom is bonded to the surface. A bond here is a distance within about 0.4 Å of the sum of two covalent radii. For H that is 0.3 Å, so a line's fragment may be named without an H that bridges to the surface.", "scale": "The calculation gives only differences, so each functional is made to match one measured line of each element, which no shift depends on: Al 2p3/2 at 72.7 eV from the Fermi level in aluminium (as given by Preobrajenski et al., 2021), with HSE06 made to match r²SCAN on AlCl3 gas instead; C 1s at 290.84 eV in CH4 gas (as given by Wang and Chong, 2025); Cu 2p3/2 at 932.7 eV from the Fermi level in copper (as given by the X-Ray Data Booklet), with HSE06 made to match r²SCAN on Cu(hfac)(vtms) gas instead; O 1s at 539.9 eV in H2O gas (as given by Ozaki et al., 2016). ", "known_errors": "Our lab check was on OH, water and small molecules on oxides, half of them on TiO₂. r²SCAN missed 14 measured shifts between two lines of one element in one sample by 0.30 eV on average, or 11% of their mean size (HSE06 by 0.31 eV and PBEsol by 0.29 eV), and by 1.1 at most, and had the right sign in 14 of the 14 of 0.2 eV or more. It missed 4 distances between lines of unlike elements by 0.34 eV on average, or 0.16% (HSE06 by 0.26 eV and PBEsol by 0.53 eV), and by 0.5 at most. That met our own marks. It had no case like this one, with such a species on this sort of substrate, so these values' errors may be larger. A transition metal's own line in a compound is less sure: r²SCAN missed 6 measured shifts of Ti, Cr, Fe and Co between gases by 0.45 eV on average, or 18% (HSE06 by 0.30 eV). The scale of Al and Cu is set in a metallic crystal, and carries over to other materials less well. On such scales r²SCAN's binding energies of gases were off from measurements by -0.1 to +0.1 eV for Sn, -1.2 to -0.3 eV for Ti, -1.1 to -0.3 eV for Cr, +0.3 to +0.4 eV for Fe and +0.2 to +0.9 eV for Co (at most 0.3%), and no other element was tested. A distance between such a line and another element's has that error too, and shifts between like compounds should be surer. On the molecules by which we chose the PAW files, r²SCAN's shifts differed on average from those of all-electron PySCF, whose whole core relaxes, by 0.15 eV for Al (6%; 6 molecules; 0.09 eV in the final-state part alone), 0.05 eV for C (1%; 10 molecules; 0.03 eV in the final-state part alone), 0.09 eV for Cu (16%; 3 molecules; 0.10 eV in the final-state part alone) and 0.03 eV for O (2%; 8 molecules; 0.05 eV in the final-state part alone). In tests on a few insulators and semiconductors, a line moved by 0.03 eV on average and 0.16 at most with the holes twice as far apart, at the same coverage (21 holes, in PBEsol); by 0.03 eV on average and 0.10 at most with a thicker slab (9 holes, in PBEsol); by 0.01 eV on average and 0.08 at most with a finer k-mesh (15 holes, in PBEsol); by 0.03 eV on average and 0.13 at most with a cutoff of 600 eV and exact projectors (9 holes, in r²SCAN). Between our thin slabs of one compound, the distance of the substrate's own lines from each other varies by up to about 0.4 eV (0.7 in SrTiO₃). No shift of a surface species from a free molecule was checked against measurements, and such a one also has the error of the face's vacuum level. The lines are for this coverage, and include the field of the species in the other cells. In three PBEsol tests outside metals, a quarter of the coverage moved a line by 0.14 to 0.37 eV, or 14 to 27% of the species' change to the vacuum level. A line also depends on its structure: bonds 0.02 Å shorter moved one molecule's Hf 4f by 0.22 eV.", "not_calculated": "The lines of 2 further sorts of atom in or beside the species.", "substrate": {"about": "Its own lines are of a hole on one atom near the clean slab's middle, which is only 4 Å under its outermost atoms, moved by their initial-state shifts to the mean of that element's atoms there.", "binding_energy_eV": {"Cu 2p3/2": {"r²SCAN": 937.39, "HSE06": 937.46, "PBEsol": 937.4}, "O 1s": {"r²SCAN": 535.73, "HSE06": 535.67, "PBEsol": 536.01}}, "standard_deviation_of_those_atoms'_levels_in_r²SCAN_eV": {"Cu": 0.1, "O": 0.0}, "electronic_permittivity_in_the_slab's_middle_in_r²SCAN": 10.1, "change_of_the_vacuum_level_from_the_clean_face's_in_r²SCAN_eV": -1.01}, "lines": [{"line": "Al 2p3/2", "atom": "Al1", "which_is": "Al in C4H10Al, bonded to 2 C, and to 2 O of the surface", "atoms_like_it_with_itself": 1, "bond_lengths_ang": {"C": [2.0, 2.01], "surface O": [1.8, 1.83]}, "height_over_the_clean_face's_outermost_heavy_atom_ang": 1.4, "binding_energy_eV": {"r²SCAN": 78.37, "HSE06": 78.35, "PBEsol": 78.25}, "shifts": [{"from": "free AlEt3's Al bonded to 3 C", "eV": {"r²SCAN": -0.53, "HSE06": -0.53, "PBEsol": -0.62}, "initial-state_part_in_r²SCAN_eV": 1.02, "final-state_part_in_r²SCAN_eV": -1.55}], "in_r²SCAN": {"bader_charge_without_and_with_the_hole_e": [2.36, 2.54], "species'_gain_of_bader_electrons_with_the_hole": 0.28, "correction_for_the_hole's_images_already_included_eV": 2.57}}, {"line": "C 1s", "atom": "C2", "which_is": "C in C4H10Al, bonded to 3 H and C, and to Cu of the surface", "atoms_like_it_with_itself": 2, "bond_lengths_ang": {"H": [1.09, 1.12, 1.13], "C": [1.54], "surface Cu": [2.23]}, "height_over_the_clean_face's_outermost_heavy_atom_ang": 1.6, "binding_energy_eV": {"r²SCAN": 290.29, "HSE06": 290.51, "PBEsol": 290.25}, "shifts": [{"from": "free AlEt3's C bonded to 3 H and C", "eV": {"r²SCAN": -0.05, "HSE06": 0.16, "PBEsol": -0.12}, "initial-state_part_in_r²SCAN_eV": 2.19, "final-state_part_in_r²SCAN_eV": -2.24}], "in_r²SCAN": {"bader_charge_without_and_with_the_hole_e": [-0.09, -1.09], "species'_gain_of_bader_electrons_with_the_hole": 0.25, "range_of_the_like_atoms'_initial-state_shifts_from_this_one_eV": [0.0, 0.06], "correction_for_the_hole's_images_already_included_eV": 2.54}}, {"line": "C 1s", "atom": "C3", "which_is": "C in C2H5, bonded to 2 H and C, and to O of the surface", "atoms_like_it_with_itself": 1, "bond_lengths_ang": {"H": [1.1, 1.1], "C": [1.51], "surface O": [1.44]}, "height_over_the_clean_face's_outermost_heavy_atom_ang": 2.2, "doubt": "Its energy was slow to settle, probably as electrons drifted into a level that the hole pulls down. So every functional's value may include some or all of that transfer, and a measured line may be split, or lie higher. ", "binding_energy_eV": {"r²SCAN": 291.76, "HSE06": 291.82, "PBEsol": 291.7}, "shifts": [{"from": "free AlEt3's C bonded to 2 H, C and Al", "eV": {"r²SCAN": 2.4, "HSE06": 2.43, "PBEsol": 2.22}, "initial-state_part_in_r²SCAN_eV": 3.41, "final-state_part_in_r²SCAN_eV": -1.01}], "in_r²SCAN": {"bader_charge_without_and_with_the_hole_e": [0.5, -0.59], "species'_gain_of_bader_electrons_with_the_hole": 0.61, "correction_for_the_hole's_images_already_included_eV": 2.74}}, {"line": "C 1s", "atom": "C4", "which_is": "C in C4H10Al, bonded to 2 H, C and Al", "atoms_like_it_with_itself": 2, "bond_lengths_ang": {"H": [1.1, 1.1], "C": [1.54], "Al": [2.0]}, "height_over_the_clean_face's_outermost_heavy_atom_ang": 2.3, "binding_energy_eV": {"r²SCAN": 289.05, "HSE06": 289.16, "PBEsol": 289.12}, "shifts": [{"from": "free AlEt3's C bonded to 2 H, C and Al", "eV": {"r²SCAN": -0.31, "HSE06": -0.24, "PBEsol": -0.36}, "initial-state_part_in_r²SCAN_eV": 1.08, "final-state_part_in_r²SCAN_eV": -1.39}], "in_r²SCAN": {"bader_charge_without_and_with_the_hole_e": [-0.58, -1.28], "species'_gain_of_bader_electrons_with_the_hole": 0.18, "range_of_the_like_atoms'_initial-state_shifts_from_this_one_eV": [0.0, 0.09], "correction_for_the_hole's_images_already_included_eV": 2.74}}, {"line": "C 1s", "atom": "C5", "which_is": "C in C2H5, bonded to 3 H and C", "atoms_like_it_with_itself": 1, "bond_lengths_ang": {"H": [1.09, 1.09, 1.1], "C": [1.51]}, "height_over_the_clean_face's_outermost_heavy_atom_ang": 2.2, "binding_energy_eV": {"r²SCAN": 290.0, "HSE06": 290.03, "PBEsol": 289.95}, "shifts": [{"from": "free AlEt3's C bonded to 3 H and C", "eV": {"r²SCAN": -0.35, "HSE06": -0.32, "PBEsol": -0.41}, "initial-state_part_in_r²SCAN_eV": 1.12, "final-state_part_in_r²SCAN_eV": -1.47}], "in_r²SCAN": {"bader_charge_without_and_with_the_hole_e": [0.0, -1.12], "species'_gain_of_bader_electrons_with_the_hole": 0.18, "correction_for_the_hole's_images_already_included_eV": 2.74}}, {"line": "Cu 2p3/2", "atom": "Cu6", "which_is": "surface Cu bonded to 2 H and O, and to C of the species", "atoms_like_it_with_itself": 1, "bond_lengths_ang": {"H": [1.79, 1.93], "O": [1.86], "species C": [2.22]}, "height_over_the_clean_face's_outermost_heavy_atom_ang": -0.7, "binding_energy_eV": {"r²SCAN": 938.0, "HSE06": 938.17, "PBEsol": 937.98}, "shifts": [{"from": "the substrate's own line", "eV": {"r²SCAN": 0.61, "HSE06": 0.71, "PBEsol": 0.58}, "initial-state_part_in_r²SCAN_eV": -0.01, "final-state_part_in_r²SCAN_eV": 0.62}], "in_r²SCAN": {"bader_charge_without_and_with_the_hole_e": [0.53, 1.07], "correction_for_the_hole's_images_already_included_eV": 2.28}}, {"line": "O 1s", "atom": "O7", "which_is": "surface O bonded to Cu, and to C and Al of the species", "atoms_like_it_with_itself": 1, "bond_lengths_ang": {"Cu": [1.89], "species C": [1.44], "species Al": [1.83]}, "height_over_the_clean_face's_outermost_heavy_atom_ang": 1.2, "binding_energy_eV": {"r²SCAN": 537.13, "HSE06": 537.13, "PBEsol": 537.22}, "shifts": [{"from": "the substrate's own line", "eV": {"r²SCAN": 1.39, "HSE06": 1.45, "PBEsol": 1.21}, "initial-state_part_in_r²SCAN_eV": -0.03, "final-state_part_in_r²SCAN_eV": 1.42}], "in_r²SCAN": {"bader_charge_without_and_with_the_hole_e": [-1.3, -0.79], "correction_for_the_hole's_images_already_included_eV": 2.57}}, {"line": "Cu 2p3/2", "atom": "Cu8", "which_is": "surface Cu bonded to H and O, and to C of the species", "atoms_like_it_with_itself": 1, "bond_lengths_ang": {"H": [1.8], "O": [1.86], "species C": [2.23]}, "height_over_the_clean_face's_outermost_heavy_atom_ang": -0.6, "binding_energy_eV": {"r²SCAN": 938.01, "HSE06": 938.21, "PBEsol": 937.97}, "shifts": [{"from": "the substrate's own line", "eV": {"r²SCAN": 0.62, "HSE06": 0.75, "PBEsol": 0.57}, "initial-state_part_in_r²SCAN_eV": 0.19, "final-state_part_in_r²SCAN_eV": 0.43}], "in_r²SCAN": {"bader_charge_without_and_with_the_hole_e": [0.53, 1.06], "correction_for_the_hole's_images_already_included_eV": 2.27}}, {"line": "O 1s", "atom": "O9", "which_is": "surface O bonded to 3 Cu, and to Al of the species", "atoms_like_it_with_itself": 1, "bond_lengths_ang": {"Cu": [1.85, 1.91, 1.97], "species Al": [1.8]}, "height_over_the_clean_face's_outermost_heavy_atom_ang": -0.4, "binding_energy_eV": {"r²SCAN": 536.15, "HSE06": 536.15, "PBEsol": 536.34}, "shifts": [{"from": "the substrate's own line", "eV": {"r²SCAN": 0.42, "HSE06": 0.48, "PBEsol": 0.33}, "initial-state_part_in_r²SCAN_eV": -0.01, "final-state_part_in_r²SCAN_eV": 0.43}], "in_r²SCAN": {"bader_charge_without_and_with_the_hole_e": [-1.31, -0.85], "correction_for_the_hole's_images_already_included_eV": 2.33}}], "agreement_of_the_functionals": {"shifts_whose_sign_they_agree_on": 8, "shifts_whose_sign_they_disagree_on": 1, "their_mean_span": "0.17 eV, or 22% of the shifts' mean size"}, "clean_face's_top_atoms'_binding_energies_in_r²SCAN_eV": ["O bonded to 3 Cu, 0.0 Å deep: 535.11", "Cu bonded to 2 O, 0.7 Å deep: 937.66", "O bonded to 4 Cu, 1.1 Å deep: 536.13", "Cu bonded to O, 1.2 Å deep: 937.54", "O bonded to 4 Cu, 2.5 Å deep: 535.58"], "structure": {"about": "In Å, with z along the outward normal. The atoms with lines are numbered, and the rest of the species and the slab's nearest atoms follow.", "cell_ang": [[11.965, 0.0, 0.0], [-5.982, 10.362, 0.0], [0.0, 0.0, 22.0]], "atoms": ["Al1 0.00 0.00 0.00", "C2 2.68 1.45 0.21", "C3 -2.59 0.88 0.85", "C4 1.35 1.16 0.91", "C5 -3.42 2.13 0.77", "Cu6 -0.15 -3.51 -2.05", "O7 -1.62 0.84 -0.21", "Cu8 3.03 1.45 -2.00", "O9 0.39 -0.15 -1.75", "H -4.02 2.12 -0.15", "H -4.12 2.18 1.61", "H -2.80 3.03 0.76", "H -2.04 0.85 1.81", "H -3.22 -0.01 0.79", "H 3.11 0.54 -0.29", "H 2.53 2.31 -0.50", "H 3.48 1.81 0.85", "H 1.59 0.66 1.86", "H 0.90 2.12 1.19", "C -0.12 -3.11 0.14", "C -0.22 -1.78 0.89", "H -1.03 -3.24 -0.52", "H 0.84 -3.19 -0.43", "H -0.15 -4.00 0.77", "H 0.55 -1.81 1.67", "H -1.17 -1.78 1.44", "Cu 1.88 -1.12 -2.27", "O 0.33 -3.60 -3.85", "O 3.28 1.59 -3.84", "Cu -2.17 1.29 -1.96", "Cu -1.13 -1.09 -2.44", "Cu 0.40 1.65 -2.55", "Cu 1.64 3.74 -2.29", "Cu -2.90 -3.86 -2.21", "Cu 6.22 1.70 -2.20", "O -2.99 -5.56 -1.58", "Cu -1.18 -4.47 -4.52", "O -2.77 -2.01 -2.45", "Cu -1.37 -6.11 -2.17", "O 3.64 -5.68 -1.55", "Cu 2.02 -6.17 -2.18", "Cu 1.80 0.76 -4.57", "Cu 0.34 -1.87 -4.53", "Cu 4.85 -0.98 -2.21", "O 6.25 -0.01 -1.64", "Cu 3.27 3.33 -4.51", "Cu 4.83 0.83 -4.50", "O 0.31 -6.83 -2.43", "Cu 1.85 -4.48 -4.45", "Cu -1.17 0.79 -4.51"]}, "run_times": ["the ground state of a slab in VASP, in PBEsol and then r²SCAN and then HSE06, with its answer to a field (118 atoms): 2,886 s on 16 vCPUs (AMD EPYC).", "a core hole of a slab in VASP, in PBEsol and then r²SCAN and then HSE06, 9 runs (118 atoms): 1,900 to 2,949 s each on 16 vCPUs (AMD EPYC, Intel Xeon)."]}